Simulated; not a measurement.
{"formula": "Rb2FeCl4", "space_group": "I4/mmm", "property": "effective masses", "method": {"name": "r²SCAN+U+rVV10 without spin–orbit coupling or phonons, as the bare bands' conductivity masses, averaged over each edge's carriers at 300 K", "program": "The DFT code and BoltzTraP2 26.3.1"}, "notes": ["A carrier's mass is the harmonic mean over directions.", "The distance to the next band is the least at one k-point, among the states within 0.1 eV of the edge.", "The moments are held in their order, which a real crystal may have lost at 300 K. Another order, even of nearly the same energy, can halve or double a heavy mass.", "Values are capped at 50 mₑ. A heavier mass is only rough, and the interpolation's noise can make it far too light.", "These masses can depend strongly on the U, and with the same U two codes differed by a quarter in one of our tests. Real carriers in such a crystal may hop as small polarons, which are left out.", "The remaining notes are on the crystal's structure and ground state.", "In our tests on five chlorides and bromides, the gap in r²SCAN with a U was up to 1.5 eV too narrow.", "r²SCAN+U+rVV10 can choose the wrong magnetic order, or give one to a crystal that really has none."], "caution": "Some of these results are doubtful; see the notes after them.", "values": {"electron_mass_mₑ": 3.6, "electron_masses_by_direction_mₑ": {"in the ab plane": 2.4, "along c": "over 50"}, "electron_density_of_states_mass_mₑ": 5.0, "effective_density_of_conduction_states_at_300_K_per_cm3": 2.8e+20, "distance_to_the_next_conduction_band_of_its_spin_eV": 0.01, "hole_mass_mₑ": 5.4, "hole_masses_by_direction_mₑ": {"in the ab plane": 3.6, "along c": "over 50"}, "hole_density_of_states_mass_mₑ": 6.6, "effective_density_of_valence_states_at_300_K_per_cm3": 4.3e+20, "distance_to_the_next_valence_band_of_its_spin_eV": 0.84}, "structure": {"cell": {"a": 4.991, "c": 15.836}, "sites": [["Rb", "4e", 0, 0, 0.3602], ["Fe", "2a", 0, 0, 0], ["Cl", "4c", 0, 0.5, 0], ["Cl", "4e", 0, 0, 0.1553]], "relaxed_in": "r²SCAN+U+rVV10 (U = 2.5 eV on Fe)", "starting_structure": "a calculated one from the Alexandria database"}, "ground_state": {"method": "r²SCAN+U+rVV10", "program": "dft", "energy_above_hull_meV_per_atom": 0, "magnetic_order": "antiferromagnetic"}, "notes_on_the_results": {"notes": ["Electrons: 2.42 mₑ in the ab plane and 120 along c, with a harmonic mean of 3.60. Their density-of-states mass, with all bands and valleys, is 5.00 mₑ. At the edge's own wavevector, the next band of its spin lies 0.12 eV higher. Among the states within 0.1 eV of the edge, that vertical distance falls to about 0.01 eV.", "Holes: 3.57 mₑ in the ab plane and over 100000 along c, with a harmonic mean of 5.35. Their density-of-states mass, with all bands and valleys, is 6.64 mₑ. At the edge's own wavevector, the next band of its spin lies 1.04 eV lower. Among the states within 0.1 eV of the edge, that vertical distance falls to about 0.84 eV.", "The magnetic cell is twice as large as the crystal's primitive cell. That folds the bands, so the next band can be the same one, brought from another wavevector.", "The remaining notes are on the crystal's structure and ground state.", "Only estimates put some other structures of this formula higher, so one may still be lower. They rest on stored DFT results in the DFT code's r²SCAN+U, shifted by a fit to the scale of the DFT code's r²SCAN+U+rVV10. Only the shift depends on structures that a learned potential relaxed."], "on_the_method": {"known_error": "We have no test on magnets or on bands as narrow as its electrons' and holes', whose masses depend strongly on the functional and the U, and whose real carriers often hop as small polarons."}}, "run_times": {"this_property": ["r²SCAN+U+rVV10 single point with band energies, 6 runs (14 atoms, 120 k-points, spin-polarised): from 12 s (bands at 36 k-points) to 76 s (bands at 320 k-points) on 16 vCPUs, summing to 3.5 min.", "BoltzTraP2, band interpolation and Boltzmann transport (14 atoms, 8 bands, 299 irreducible k-points): 6 s on 4 vCPUs (AMD EPYC).", "Together these used 56 vCPU-minutes."]}}